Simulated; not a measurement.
{"formula": "ZnAs", "space_group": "Pbca", "property": "an insulator's quasiparticle gap, as photoemission measures it", "method": {"name": "G₀W₀, starting from the crystal as relaxed in r²SCAN", "program": "dft", "settings": {"start": "HSE06"}, "as_run": ["G₀W₀ from HSE06, by the DFT code, on the structure that r²SCAN relaxed in the DFT code, with the screening's full dependence on frequency and without spin–orbit coupling or phonons."], "by_quantity": ["band gap, least direct gap: G₀W₀ from HSE06"], "in_general": "One step of many-body perturbation theory corrects a starting functional's band edges for screened exchange and correlation. Excitons, phonons and spin–orbit coupling, which usually lower absorption edges, are left out. Started from r²SCAN it averaged 0.1 eV above 24 simple solids' measured gaps, and started from HSE06 0.3, scattering by 0.2. From r²SCAN, shallow filled d levels left gaps too narrow, by 1.4 eV in CuCl and 0.5 in ZnO, probably partly because our basis is incomplete. The DFT code calculates the quasiparticle levels. Our own scripts extrapolate them in plane waves and k-points, interpolate the corrections onto the crystal's denser bands, and for heavy atoms may estimate spin–orbit coupling from its effect in r²SCAN."}, "notes": ["G₀W₀ from HSE06, by the DFT code, on the structure that r²SCAN relaxed in the DFT code, with the screening's full dependence on frequency and without spin–orbit coupling or phonons."], "caution": "Some of these results are doubtful; see the notes after them.", "structure": {"cell": {"a": 5.676, "b": 7.24, "c": 7.563}, "sites": [["Zn", "8c", 0.0361, 0.1149, 0.1333], ["As", "8c", 0.1367, 0.5738, 0.8991]], "relaxed_in": "r²SCAN", "starting_structure": "a measured one from the Crystallography Open Database"}, "values": {"band_gap_by_G₀W₀_from_HSE06_in_eV": 0.97, "least_direct_gap_by_G₀W₀_from_HSE06_in_eV": 1.45, "excess_of_the_least_direct_gap_over_the_band_gap_by_G₀W₀_from_HSE06_in_eV": 0.48}, "notes_on_the_results": {"notes": ["Band gap by G₀W₀: 0.97 eV, indirect, from a point near k = (0.45, 0, 0) to a point near k = (0.28, 0.24, 0.12). At their nearest, the two edges' k-points lie 0.30 Å⁻¹ apart. The least direct gap is 1.45 eV, at a point near k = (0.31, 0.16, 0.05). Here k is in the reciprocal axes of the conventional cell.", "In HSE06, G₀W₀'s two edge states lie 0.91 eV apart. With bare exact exchange in place of HSE06's exchange and correlation they would lie 5.6 eV apart, so screening takes back 4.6 eV. The quasiparticles' weights Z are 0.79 at the top and 0.80 at the bottom.", "Convergence: 16 k-points, with the screening and the empty bands cut off at 100 eV, give an unconverged 0.98 eV. Extrapolating the mesh, from 8 and 16 points, changes that by −0.03 eV. Extrapolating the basis, by runs with harder PAW files and cutoffs of up to 260 eV on a coarser mesh, from r²SCAN, and by a remainder that is fitted to higher cutoffs in small cells, changes it by +0.02 eV. An edge lies between the mesh's points, where the correction is interpolated. The numerical error is about ±0.09 eV, mostly from carrying the basis's effect from the coarser mesh to the edge states.", "Spin–orbit coupling changes r²SCAN's gap by under 0.02 eV."], "on_the_method": {"caveats": ["An edge lies between the mesh's points, where the correction is interpolated. The numerical error is about ±0.09 eV, mostly from carrying the basis's effect from the coarser mesh to the edge states."], "uncertainty_of_the_calculation": {"band gap": "0.09 eV"}}}, "run_times": {"this_calculation": ["G₀W₀@HSE06 quasiparticle energies with their ground state (16 atoms, 8 k-points, 814 bands, 100 eV screening cutoff): 58 s on 4 vCPUs (AMD EPYC).", "G₀W₀@HSE06 quasiparticle energies with their ground state (16 atoms, 16 k-points, 814 bands, 100 eV screening cutoff): 2.2 min on 16 vCPUs (AMD EPYC).", "G₀W₀@r²SCAN quasiparticle energies with their ground state, 3 runs (16 atoms, 2 k-points): from 8 s (814 bands, 100 eV screening cutoff) to 30 s (1,636 bands, 165 eV screening cutoff) on 4 vCPUs (AMD EPYC), summing to 51 s.", "G₀W₀@r²SCAN quasiparticle energies with their ground state (16 atoms, 2 k-points, 3,099 bands, 260 eV screening cutoff): 45 s on 16 vCPUs (AMD EPYC).", "r²SCAN single point with band energies, 2 runs (16 atoms, 72 k-points): 8 s (bands at 2 k-points) and 9 s (bands at 5 k-points) on 4 vCPUs (AMD EPYC).", "r²SCAN+SOC single point with band energies (16 atoms, 48 k-points, with a search for the band edges over many further k-points): 47 s on 16 vCPUs (AMD EPYC).", "Together these used 69 vCPU-minutes."]}}